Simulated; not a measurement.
{"formula": "Ce2PtIn8", "space_group": "P4/mmm", "property": "Bader charges", "method": {"name": "r²SCAN, with Bader's analysis of the density", "program": "our DFT code", "known_error": "In our tests on over 100 crystals, our DFT code's and VASP's mean charges of an element differed by 0.01 e in the median, and by about 0.3 e at most, in perchlorates, where our DFT code's match a calculation with all the electrons."}, "notes": ["Sites are numbered by element in the order of the structure's list, and are given only where an element's atoms differ by 0.05 e or more.", "A Bader charge is not an oxidation state: in a salt it's usually smaller, and in an alloy it also counts how the atoms share the space.", "Our own script averages the atoms' charges, and gives any maximum of the density on a bond between two like atoms of a non-metal or metalloid to those atoms.", "Electrons between the atoms, as in an electride, count as an atom's unless the density has a maximum there.", "The values leave out spin–orbit coupling.", "The remaining notes are on the crystal's structure and ground state.", "r²SCAN leaves the 4f electron of trivalent Ce at the Fermi level, which can make an insulator a metal. A partly filled 4f shell has several states in r²SCAN, and a calculation can end in one that is up to 0.1 eV per atom above the lowest.", "r²SCAN can give a metal moments that are too large, or that the real one lacks, and can choose the wrong order."], "structure": {"cell": {"a": 4.727, "c": 12.181}, "sites": [["Ce", "2g", 0, 0, 0.3082], ["Pt", "1a", 0, 0, 0], ["In", "2e", 0, 0.5, 0.5], ["In", "2h", 0.5, 0.5, 0.3056], ["In", "4i", 0, 0.5, 0.1234]], "relaxed_in": "r²SCAN", "starting_structure": "a calculated one from the Materials Project"}, "values": {"mean_charges_e": {"Ce": 1.21, "Pt": -1.34, "In": -0.14}, "charges_of_unlike_sites_e": {"In1": -0.39, "In2": -0.4, "In3": 0.13}, "mean_basin_volumes_Å3": {"Ce": 22.4, "Pt": 25.2, "In": 25.3}}, "ground_state": {"method": "r²SCAN", "program": "our DFT code", "energy_above_hull_meV_per_atom": 0, "magnetic_order": "antiferromagnetic"}, "run_times": {"this_property": ["Our DFT code, r²SCAN single point with Bader charges (22 atoms, 192 k-points, spin-polarised): 1.7 min on 16 vCPUs (AMD EPYC)."]}}